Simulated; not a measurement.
{"formula": "Pd7InP2Te2", "space_group": "I4/mmm", "property": "electric field gradients and quadrupole couplings", "method": {"name": "r²SCAN", "program": "dft", "known_error": "In our tests on 74 crystals, 83 quadrupole couplings of various elements lay typically 10% from the measured ones, and within 25% four times in five, though small ones can be far off."}, "notes": ["Spin–orbit coupling is left out, which can move the gradients at and beside In and Te. In our tests it moved some heavy elements' by next to nothing, and Bi's in Bi₂Se₃ by over half."], "caution": "Some of these results are doubtful; see the notes after them.", "values": {"sites": null}, "structure": {"cell": {"a": 3.937, "c": 28.7}, "sites": [["Pd", "2a", 0, 0, 0], ["Pd", "4e", 0, 0, 0.198], ["Pd", "8g", 0, 0.5, 0.0738], ["In", "2b", 0, 0, 0.5], ["P", "4e", 0, 0, 0.1176], ["Te", "4e", 0, 0, 0.2929]], "relaxed_in": "r²SCAN", "starting_structure": "a calculated one from the Alexandria database"}, "ground_state": {"method": "r²SCAN", "program": "dft", "energy_above_hull_meV_per_atom": 49, "magnetic_order": "none"}, "notes_on_the_results": {"notes": ["The gradients are for atoms at rest. Vzz is the tensor's principal value of largest size, in 10²¹ V/m², and η its asymmetry. C_Q is the size of eQVzz/h, for ¹¹⁵In, which has spin 9/2 and Q = +772 mb (Stone, IAEA, INDC(NDS)-0833, 2021). A site's number counts its element's sites in the structure's order. None is given as a value, since a gradient at In didn't settle.", "The gradient at In didn't settle, since its Vzz of about +0.56 changes by 0.26 on a coarser mesh of k-points.", "Vzz at other sites: Pd1 −6.01, Pd2 −4.75, Pd3 +2.31, P −3.55, Te −19.8. Vzz at Pd is unsure, since it's what is left of large parts that cancel, on which our codes have disagreed.", "At another element's site that isn't called unsure, a coarser mesh of k-points may change the gradient by up to a quarter, or by 0.04 × 10²¹ V/m² where it is small."]}, "run_times": {"this_property": ["r²SCAN single point with electric field gradients (12 atoms, 1,024 k-points): 19 s on 16 vCPUs (Intel Xeon).", "r²SCAN single point with electric field gradients (12 atoms, 400 k-points): 36 s on 4 vCPUs (Intel Xeon).", "Together these used 7.5 vCPU-minutes."]}}